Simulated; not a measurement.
{"formula": "NbPd5Zn4", "space_group": "P4/mmm", "property": "orbital make-up of the electronic states", "method": {"name": "r²SCAN, with Löwdin's projections of the states", "program": "our DFT code", "known_error": "In our tests on 61 crystals, our DFT code and VASP agreed within 0.05 eV on a centre and 1 point on a share nine times in ten, but another choice of orbitals often changes a share by 10 to 60% of itself, and typically moves a centre by 0.1 eV, or by 0.3 for an early metal's d and 0.7 for a metal's p."}, "notes": ["Our DFT code projects the states on free atoms' orbitals, made orthogonal by Löwdin's method, and our own script averages over energy, so counts and shares are approximate.", "A shell's centre is the mean energy of the middle 80% of its filled states, over all its element's atoms, and its marks are the means around their 10% and 90% points. Its count includes its share of the bonds, so a formally empty shell has one too.", "In our tests against measurement (in arXiv:1505.05245 and arXiv:2007.11150), r²SCAN put the d states of Zn and Cd 1.6 to 3.2 eV too high.", "Energies are from the Fermi level, and states are counted down to −12 eV, or −17 for Nb 4d and Zn 3d. A shell may have gaps between its marks, so its centre is a mean and needn't be a level. Weight in a distant band can pull a mark far out, and the centre too.", "Densities of states are of both spins, and are converged to about 5%, except beside narrow peaks and in dips. Those at the Fermi level are averaged over about 0.1 eV, so beside a steep edge they take in its tail.", "The rest of the states lies in shells that aren't named, such as most elements' outer s, or in no orbital, as between the atoms. Most metals' empty p shells aren't projected on, so their neighbours' counts and shares take in part of that weight."], "structure": {"cell": {"a": 2.864, "c": 17.505}, "sites": [["Nb", "1a", 0, 0, 0], ["Pd", "1d", 0.5, 0.5, 0.5], ["Pd", "2h", 0.5, 0.5, 0.1136], ["Pd", "2h", 0.5, 0.5, 0.3065], ["Zn", "2g", 0, 0, 0.2102], ["Zn", "2g", 0, 0, 0.4033]], "relaxed_in": "r²SCAN", "starting_structure": "a calculated one from the Alexandria database"}, "values": {"filled_shells": {"Nb 4d": {"electrons_per_atom": 4.2, "centre_eV": -2.24, "lower_mark_eV": -4.8, "upper_mark_eV": -0.4}, "Pd 4d": {"electrons_per_atom": 9.5, "centre_eV": -3.43, "lower_mark_eV": -5.4, "upper_mark_eV": -2.0}, "Zn 3d": {"electrons_per_atom": 10.0, "centre_eV": -7.5, "lower_mark_eV": -7.9, "upper_mark_eV": -6.6}}, "states_at_the_fermi_level_per_eV_per_atom": 0.35, "mean_states_per_eV_per_atom_in_ranges_from_the_fermi_level": {"−1.5 to 0 eV": 0.4, "−0.3 to 0 eV": 0.33, "0 to 0.3 eV": 0.33, "0 to 1.5 eV": 0.39}, "shares_at_the_fermi_level_percent": {"Nb 4d": 35, "Pd 4d": 26, "Zn 3d": 1, "the rest": 39}, "states_at_the_fermi_level_per_eV_per_atom_of_its_element": {"Nb 4d": 1.22, "Pd 4d": 0.18, "Zn 3d": 0.007}}, "ground_state": {"method": "r²SCAN", "program": "our DFT code", "energy_above_hull_meV_per_atom": 5, "magnetic_order": "none"}, "notes_on_the_results": {"notes": ["Within 1.5 eV of the Fermi level the density of states, per eV and atom and averaged over about 0.1 eV, is highest (0.49) at −0.95 eV. Within 1.5 eV of the Fermi level it is lowest (0.32) at −0.20 eV."]}, "run_times": {"this_property": ["Our DFT code, r²SCAN single point with density of states (10 atoms, 432 k-points, 2,116-point k-mesh for the density of states): 25 s on 16 vCPUs (Intel Xeon)."]}}